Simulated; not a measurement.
{"formula": "AgIn5Se8", "space_group": "P-42m", "property": "point defect", "of": {"defect": "Se vacancy", "site": ["Se", "4n", 0.2754, 0.2754, 0.8836]}, "method": {"name": "r²SCAN+rVV10 supercell at one k-point, searched from several starting structures in PBEsol, corrected for its size, and set against HSE06's band edges", "program": "VASP 6.6.1, with our DFT code for the band edges and the permittivity, and pydefect 0.10.1 for the correction", "known_error": "Seven anion vacancies' levels were 0.6 eV from measured ones on average; formation energies were 0.5 eV off for Schottky and Frenkel pairs, nearly all in halides, and a like calculation of neutral oxygen vacancies was 0.8 eV off."}, "notes": ["Charges from +2 to −2 were calculated, in a supercell of 56 atoms whose images lie 11.6 Å apart. There, at one mean-value k-point, away from Γ, VASP relaxed 14 defect structures with PBEsol, and then, with r²SCAN+rVV10, the best at each charge that the defect held. A relaxation stops, often at its first step in the second functional, once it is predicted to gain under 4 meV more in the first or 8 meV in the second, and that gain is counted. One that runs out of steps may have up to 50 meV left. The size correction (after Kumagai and Oba) uses a static permittivity of 10.4 to 11.5 by axis. Of two sites it is on the one that is lowest at a charge of +2, by 0.10 eV in PBEsol. Its other charges were started only there, and on another site its levels may differ.", "The remaining notes are on the crystal's structure and ground state.", "A real form can lie above another if it is made at high pressure or temperature. DFT can also misrank two forms, as r²SCAN puts rutile above anatase, and hcp Co above bcc.", "r²SCAN+rVV10 puts Cu's and Ag's filled d levels too high, so such a compound's gap is typically 0.6 to 1.1 eV too narrow, and can close."], "caution": "Some of these results are doubtful; see the notes after them.", "values": {"host_band_gap_eV": 1.18, "stable_charges": [1, 0], "transition_levels": [{"charges": "+1/0", "above_valence_band_eV": 0.15, "below_conduction_band_eV": 1.03}], "formation_energy_with_fermi_level_at_valence_band_top_eV": {"+2": 1.08, "+1": 1.0, "0": 1.16, "-1": 2.35, "-2": 3.94}, "formation_energy_with_fermi_level_in_mid_gap_eV": 1.16, "growth_for_these_energies": {"favours_the_defect": "most", "chemical_potentials_from_elements_at_0_K_eV": {"Se": -0.68}, "in_equilibrium_with": ["elemental Ag", "solid AgIn₃Se₅ (structure by analogy)", "solid In₂Se₃ (structure by analogy)"]}, "opposite_growth": {"chemical_potentials_from_elements_at_0_K_eV": {"Se": 0.0}, "in_equilibrium_with": ["elemental Se"], "adds_to_formation_energy_eV": 0.68}, "unpaired_electrons": {"+1": 1, "0": 0}, "capture_of_a_carrier": {"charge_before": 1, "captures": "electron", "zero_phonon_line_eV": 1.03, "relaxation_energy_eV": 0.14, "mean_phonon_energy_meV": null, "huang_rhys_factor": null, "classical_barrier_to_nonradiative_capture_eV": null, "emission_peak_if_radiative_eV": 0.89, "emission_width_at_300_K_eV": 0.2}}, "structure": {"cell": {"a": 5.799, "c": 11.761}, "sites": [["Ag", "1a", 0, 0, 0], ["In", "1b", 0.5, 0.5, 0.5], ["In", "4m", 0, 0.5, 0.2453], ["Se", "4n", 0.225, 0.225, 0.3883], ["Se", "4n", 0.2754, 0.2754, 0.8836]], "relaxed_in": "r²SCAN+rVV10", "starting_structure": "a measured one from the Crystallography Open Database"}, "ground_state": {"method": "r²SCAN+rVV10", "program": "our DFT code", "energy_above_hull_meV_per_atom": 6, "magnetic_order": "none"}, "notes_on_the_results": {"notes": ["Aligned by the mean electrostatic potential, HSE06's valence-band top lies 0.36 eV below r²SCAN+rVV10's, and its conduction-band bottom 0.19 eV above r²SCAN+rVV10's, whose gap is 0.63 eV with the supercell's settings. Unless it is said below, a deep level stays put while those edges move, so its depth changes by that edge's shift.", "No negative state was found to be stable in the gap (though the crossing (0/−1) lies only 0.01 eV inside the conduction band).", "At a charge of +1, with one unpaired electron and 88% of the atoms' spin on four Se and two Ag, its 2 nearest In (at first 2.56 Å away) move about 0.45 Å inwards, and its nearest Ag (at first 2.64 Å away) moves about 0.55 Å outwards. At a charge of 0, its 2 nearest In (at first 2.56 Å away) move about 0.45 Å inwards, and its nearest Ag (at first 2.64 Å away) moves about 0.6 Å outwards.", "At a charge of +2 it or the atoms near it can rearrange, but the best such structure that was found misses being stable by 0.07 eV where it comes nearest: its 2 nearest In (at first 2.56 Å away) move about 0.7 Å outwards, and its nearest Ag (at first 2.64 Å away) moves about 0.6 Å outwards.", "These energies put the crystal 2 meV per atom above its competing phases of other formulas, which is within the functional's error, so it is taken as level with them, which narrows the chemical potentials' range or fixes them.", "At a charge of +1 the defect can capture an electron from the conduction-band bottom, which frees 1.03 eV. The atoms then move, by 1.9 amu^½ Å in mass-weighted distance, and give 0.14 eV to phonons, so the emission peaks at 0.89 eV. Of that relaxation, 0.07 eV is the correction for the cell's size, mostly for the ions' polarisation beyond it. The motion and its forces are only those within the cell. They relax too little within the cell for the phonons' energy to be told from noise, but by a classical estimate the band is 0.20 eV wide at half its height at 300 K. As it came, that energy is 20 meV, for a Huang–Rhys factor of 7.1, which is only for information. The two states' parabolas cross 1.4 eV up, which is the classical barrier to capture without light. Any error in HSE06's gap passes into these energies. With so little relaxation the barrier can't be told from noise either. In our tests in GaN, this method's emission peaks were 0.15 to 0.9 eV too low.", "The level (+1/0) lies inside r²SCAN's own valence band, and would leave the gap if it moved with that edge to HSE06's.", "The remaining notes are on the crystal's structure and ground state.", "The crystal lies 6 meV per atom above another structure of this formula, one built by analogy with a form of AgIn₅S₈, in space group F-43m."]}, "run_times": {"this_property": ["Our DFT code, r²SCAN single point, 2 runs (14 atoms): 17 s (32 k-points) and 29 s (100 k-points) on 4 vCPUs (AMD EPYC).", "Our DFT code, r²SCAN single point with band energies (14 atoms, 64 k-points, bands at 59 k-points): 21 s on 16 vCPUs (AMD EPYC).", "Our DFT code, r²SCAN single point with band energies (14 atoms, 64 k-points, bands at 14 k-points): 31 s on 4 vCPUs (AMD EPYC).", "Our DFT code, HSE06 single point with band energies (14 atoms, 75 k-points, bands at 2 k-points): 4.1 min on 16 vCPUs (AMD EPYC).", "Our DFT code, r²SCAN single point with band energies (14 atoms, 75 k-points, bands at 4 k-points): 15 s on 4 vCPUs (AMD EPYC).", "Our DFT code, r²SCAN DFPT Γ-point phonons, permittivity and Born charges with their ground state (14 atoms, 100 k-points, 405-point k-mesh for the density and further k-points of its own for the field's response): 4.1 min on 16 vCPUs (AMD EPYC).", "pydefect, finite-size charge corrections, 16 runs: 2 to 4 s each on 4 vCPUs (AMD EPYC), summing to 49 s.", "Its runs, timed or not, include those on the perfect crystal, and any on an element, but not those behind its hull of competing phases."]}}